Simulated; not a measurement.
{"series": "The size of Hf on a site of Ti in metals", "what_changes": "the host", "about": "These values are gathered from the members' own records, and the series may have further members that aren't given here. A pair of members is compared in the methods that have both. The methods disagree on it if two put it in opposite orders, each by more than any stated margin, and it's otherwise too close to tell if one is within that margin. Signs are counted likewise. A percentage is null where the mean size is within the margin. Agreement between methods doesn't show that they're right.", "quantities": [{"quantity": "the relaxation volume, in Å³", "methods_and_checks": ["Plane-wave PAW DFT, from supercells' stresses, with each method on its own lattice. On about 4×4×4 k-points the main method (PBEsol, or RPBE in Fe, Co and Ni) missed 63 measured volumes of solutes and vacancies in elemental metals by just over 25% of their mean size on average, with every clear sign right, which narrowly fails a mark that was set beforehand. It was worst in iron and for both vacancies that were checked, whose contractions came out about twice the measured ones. No compound was checked. The series' departures from straight lines depend on the k-mesh, and are unsure."], "members": [{"member": "C54 TiSi2", "PBEsol": 6.2, "r²SCAN": 6.5, "RPBE": 6.6}, {"member": "rock-salt TiC", "PBEsol": 5.1, "r²SCAN": 5.1, "RPBE": 5.4}, {"member": "rock-salt TiN", "PBEsol": 5.0, "r²SCAN": 5.1, "RPBE": 5.3}], "agreement": {"margin": 0.7, "all methods": {"on_each_member's_sign": {"agree": 3, "disagree": 0}, "on_each_pair's_order": {"agree": 2, "disagree": 0, "too_close_to_tell": 1}}, "r²SCAN against PBEsol": {"on_each_member's_sign": {"agree": 3, "disagree": 0}, "on_each_pair's_order": {"agree": 2, "disagree": 0, "too_close_to_tell": 1}, "mean_difference": 0.133, "mean_absolute_difference_as_percent_of_the_mean_size": 2.5, "mean_absolute_difference_in_changes_between_members_as_percent_of_their_mean_size": 25.0}, "RPBE against PBEsol": {"on_each_member's_sign": {"agree": 3, "disagree": 0}, "on_each_pair's_order": {"agree": 2, "disagree": 0, "too_close_to_tell": 1}, "mean_difference": 0.333, "mean_absolute_difference_as_percent_of_the_mean_size": 6.1, "mean_absolute_difference_in_changes_between_members_as_percent_of_their_mean_size": 8.3}}}]}